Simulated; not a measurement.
{"formula": "La3MgRh8", "space_group": "R3m", "property": "orbital make-up of the electronic states", "method": {"name": "r²SCAN, with Löwdin's projections of the states", "program": "our DFT code", "known_error": "In our tests on 61 crystals, our DFT code and VASP agreed within 0.05 eV on a centre and 1 point on a share nine times in ten, but another choice of orbitals often changes a share by 10 to 60% of itself, and typically moves a centre by 0.1 eV, or by 0.3 for an early metal's d and 0.7 for a metal's p."}, "notes": ["Our DFT code projects the states on free atoms' orbitals, made orthogonal by Löwdin's method, and our own script averages over energy, so counts and shares are approximate.", "A shell's centre is the mean energy of the middle 80% of its filled states, over all its element's atoms, and its marks are the means around their 10% and 90% points. Its count includes its share of the bonds, so a formally empty shell has one too.", "Energies are from the Fermi level, and states are counted down to −12 eV, or −17 for La 5d. A shell may have gaps between its marks, so its centre is a mean and needn't be a level. Weight in a distant band can pull a mark far out, and the centre too.", "Densities of states are of both spins, and are converged to about 5%, except beside narrow peaks and in dips. Those at the Fermi level are averaged over about 0.1 eV, so beside a steep edge they take in its tail.", "The rest of the states lies in shells that aren't named, such as most elements' outer s, or in no orbital, as between the atoms. Most metals' empty p shells aren't projected on, so their neighbours' counts and shares take in part of that weight.", "The d shell of La is wide enough to take in part of the neighbours' states, so its weight in the filled states and at the Fermi level can be too high.", "The f shell of La is empty in the free atom, so its count is mixed in from other states, and its weight in the filled states and at the Fermi level depends much on the projection."], "values": {"filled_shells": {"La 5d": {"electrons_per_atom": 2.3, "centre_eV": -2.57, "lower_mark_eV": -4.3, "upper_mark_eV": -0.8}, "La 4f": {"electrons_per_atom": 0.2, "centre_eV": -1.75, "lower_mark_eV": -3.6, "upper_mark_eV": -0.5}, "Rh 4d": {"electrons_per_atom": 8.3, "centre_eV": -2.29, "lower_mark_eV": -4.1, "upper_mark_eV": -0.6}}, "states_at_the_fermi_level_per_eV_per_atom": 0.62, "mean_states_per_eV_per_atom_in_ranges_from_the_fermi_level": {"−1.5 to 0 eV": 1.42, "−0.3 to 0 eV": 1.02, "0 to 0.3 eV": 0.59, "0 to 1.5 eV": 0.55}, "shares_at_the_fermi_level_percent": {"Rh 4d": 75, "La 5d": 15, "La 4f": 2, "the rest": 9}, "states_at_the_fermi_level_per_eV_per_atom_of_its_element": {"La 5d": 0.37, "La 4f": 0.039, "Rh 4d": 0.7}}, "structure": {"cell": {"a": 5.356, "c": 26.286}, "sites": [["La", "3a", 0, 0, 0], ["La", "3a", 0, 0, 0.127], ["La", "3a", 0, 0, 0.5066], ["Mg", "3a", 0, 0, 0.6301], ["Rh", "3a", 0, 0, 0.3152], ["Rh", "3a", 0, 0, 0.8153], ["Rh", "9b", 0.1673, 0.8327, 0.3969], ["Rh", "9b", 0.1669, 0.8331, 0.9006]], "relaxed_in": "r²SCAN", "starting_structure": "a calculated one from the Alexandria database"}, "ground_state": {"method": "r²SCAN", "program": "our DFT code", "energy_above_hull_meV_per_atom": 32, "magnetic_order": "none"}, "notes_on_the_results": {"notes": ["Within 1.5 eV of the Fermi level the density of states, per eV and atom and averaged over about 0.1 eV, is highest (2.67) at −0.85 eV. It stays above half of that from −1.23 to −0.63 eV. Within 1.5 eV of the Fermi level it is lowest (0.43) at +0.90 eV."]}, "run_times": {"this_property": ["Our DFT code, r²SCAN single point with density of states (12 atoms, 8×8×8 k-mesh, 15×15×15 k-mesh for the density of states): 76 s on 16 vCPUs (AMD EPYC)."]}}